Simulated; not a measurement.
{"formula": "MnGa2MoO8", "space_group": "Cmmm", "property": "relaxed structure and formation energy", "method": {"name": "r²SCAN+U (U = 1.7 eV on Mn and 2.7 eV on Mo)", "program": "dft", "known_error": "On oxides and halides with a U in our tests, it missed measured formation enthalpies by 0.03 eV per atom and volumes by 1% on average. Its competing phases and elements may have used any of our builds. Put on one zero, their energies agreed within 0.13 meV per atom in nine of ten, but about one magnetic run in fifty ended in another state."}, "notes": ["A learned potential took the relaxation's first steps, and DFT finished it. No distortion of lower symmetry was looked for, except any that an order of spins or orbitals brings, so the crystal may be unstable against one.", "The hull is built from a list of measured and predicted phases of these elements, in the same method. Most of those were relaxed by a learned potential and then loosely by DFT, which in a few left the potential's cell as it was.", "The energies of the metals with a U, and of O₂, F₂ and Cl₂, each have a shift that is fitted to measured formation enthalpies.", "A label such as O1 counts that element's sites, in the structure's order.", "The formation energy is relative to Mn's fitted energy, α-Ga, Mo's fitted energy and O₂'s fitted energy.", "Our list of phases has no other structure of this formula, so none was compared.", "Its gap is called direct or indirect in the zone of the magnetic cell, which is twice as large as the crystal's primitive cell and folds its bands.", "In our tests on oxides, the gap in r²SCAN with a U missed measured ones by 0.5 eV on average, and was about as often too wide as too narrow.", "r²SCAN+U can choose the wrong magnetic order, or give one to a crystal that really has none."], "values": {"formation_energy_eV_per_atom": -1.942, "energy_above_hull_meV_per_atom": 58, "band_gap_eV": 1.02, "gap_is_direct": true, "least_direct_gap_eV": 1.02, "density_g_per_cm3": 5.69, "volume_Å3_per_atom": 10.17, "magnetic_order": "antiferromagnetic", "kind_of_order_is_decided_in_this_method": true, "net_moment_μB_per_formula_unit": 0.0, "dimensions_of_bonding": 3, "is_polar": false, "nearest_neighbours_Å": {"Mn–O": 1.88, "Ga–O": 1.91, "Mo–O": 1.91}, "neighbours": {"Mn": "6 O (2 at 1.88 and 4 at 1.93 Å) [MnO₆ octahedron, angles 80 to 100°]", "Ga": "6 O (2 at 1.91, 2 at 1.95 and 2 at 2.07 Å) [GaO₆ octahedron, angles 79 to 98°]", "Mo": "6 O (4 at 1.91 and 2 at 1.92 Å) [MoO₆ octahedron, angles 82 to 98°]", "O1": "1 Mn at 1.88 Å and 2 Ga at 1.91 Å", "O2": "1 Mo at 1.92 Å and 2 Ga at 1.95 Å", "O3": "1 Mo at 1.91 Å, 1 Mn at 1.93 Å and 1 Ga at 2.07 Å"}, "shortest_distances_of_other_pairs_Å": {"Ga–Ga": 2.83, "Mn–Mo": 2.92, "Mn–Ga": 3.46, "Ga–Mo": 3.5}, "lowest_mixture_of_other_formulas": [{"formula": "Ga2Mo3O12", "space_group": "Pbcn", "share_of_atoms": 0.472, "formation_energy_eV_per_atom": -1.983, "structure_is_by_analogy": true}, {"formula": "Ga2O3", "space_group": "C2/m", "share_of_atoms": 0.278, "formation_energy_eV_per_atom": -2.176, "structure_is_from": "the Materials Project"}, {"formula": "MnO2", "space_group": "P4_2/mnm", "share_of_atoms": 0.25, "formation_energy_eV_per_atom": -1.836, "structure_is_from": "the Materials Project"}], "energy_above_that_mixture_meV_per_atom": 58}, "structure": {"cell": {"a": 6.314, "b": 6.623, "c": 5.837}, "sites": [["Mn", "2a", 0, 0, 0], ["Ga", "4l", 0, 0.5, 0.2426], ["Mo", "2d", 0, 0, 0.5], ["O", "4g", 0.2971, 0, 0], ["O", "4h", 0.3037, 0, 0.5], ["O", "8n", 0, 0.1879, 0.2527]], "relaxed_in": "r²SCAN+U (U = 1.7 eV on Mn and 2.7 eV on Mo)", "before_relaxation": {"source": "a calculated one from the Alexandria database", "space_group": "Cmmm", "cell": {"a": 6.406, "b": 6.772, "c": 5.927}, "sites": [["Mn", "2a", 0, 0, 0], ["Ga", "4l", 0, 0.5, 0.2428], ["Mo", "2d", 0, 0, 0.5], ["O", "4g", 0.299, 0, 0], ["O", "4h", 0.3053, 0, 0.5], ["O", "8n", 0, 0.1871, 0.2532]]}}, "notes_on_the_results": {"notes": ["Through its 6 O, Mn shares edges with 2 Mo, and corners with 8 Ga. Through its 6 O, Ga shares edges with 2 Ga, and corners with 4 Mn and 4 Mo. Through its 6 O, Mo shares edges with 2 Mn, and corners with 8 Ga.", "Occupations of the d shells' natural orbitals, out of 1 for each spin, with U = 1.7 eV on Mn and 2.7 eV on Mo: Mn, majority 0.99 × 3, 0.48, 0.47 and minority 0.32, 0.31, 0.16, 0.13, 0.09; Mo, 0.42 × 2, 0.39, 0.38, 0.28 in both spins."]}, "run_times": {"relaxation_and_ground_state": ["The learned potential PET-OMat, first guess at the structure, which DFT may not use (12 atoms): 8 s on 4 vCPUs (AMD EPYC).", "r²SCAN+U single point, 8 runs: from 8 s (12 atoms, 150 k-points, light settings) to 20 s (12 atoms, 288 k-points, spin-polarised) on 4 vCPUs (AMD EPYC), summing to 1.9 min.", "r²SCAN+U single point, 5 runs (24 atoms, spin-polarised): from 10 s (96 k-points, light settings) to 17 s (144 k-points) on 16 vCPUs (AMD EPYC), summing to 64 s.", "r²SCAN+U relaxation (12 atoms, 150 k-points, spin-polarised, 7 steps): 14 s on 16 vCPUs (AMD EPYC).", "r²SCAN+U single point with band energies, 2 runs (24 atoms, 144 k-points, spin-polarised): 18 s (bands at 5 k-points) and 29 s (bands at 95 k-points) on 16 vCPUs (AMD EPYC).", "Together these used 41 vCPU-minutes."]}}